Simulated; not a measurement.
{"formula": "LaAu4In3", "space_group": "R-3m", "property": "Bader charges", "method": {"name": "r²SCAN, with Bader's analysis of the density", "program": "our DFT code", "known_error": "In our tests on over 100 crystals, our DFT code's and VASP's mean charges of an element differed by 0.01 e in the median, and by about 0.3 e at most, in perchlorates, where our DFT code's match a calculation with all the electrons."}, "notes": ["Sites are numbered by element in the order of the structure's list, and are given only where an element's atoms differ by 0.05 e or more.", "A Bader charge is not an oxidation state: in a salt it's usually smaller, and in an alloy it also counts how the atoms share the space.", "Our own script averages the atoms' charges, and gives any maximum of the density on a bond between two like atoms of a non-metal or metalloid to those atoms.", "Electrons between the atoms, as in an electride, count as an atom's unless the density has a maximum there.", "The values leave out spin–orbit coupling."], "values": {"mean_charges_e": {"La": 1.7, "Au": -0.9, "In": 0.63}, "charges_of_unlike_sites_e": {"Au1": -0.74, "Au2": -1.06, "In1": 0.69, "In2": 0.6}, "mean_basin_volumes_Å3": {"La": 22.0, "Au": 25.4, "In": 18.7}}, "structure": {"cell": {"a": 4.608, "c": 29.297}, "sites": [["La", "3a", 0, 0, 0], ["Au", "6c", 0, 0, 0.1282], ["Au", "6c", 0, 0, 0.3913], ["In", "3b", 0, 0, 0.5], ["In", "6c", 0, 0, 0.2452]], "relaxed_in": "r²SCAN", "starting_structure": "a calculated one from the Alexandria database"}, "ground_state": {"method": "r²SCAN", "program": "our DFT code", "energy_above_hull_meV_per_atom": 63, "magnetic_order": "none"}, "run_times": {"this_property": ["Our DFT code, r²SCAN single point with Bader charges (8 atoms, 578 k-points): 22 s on 4 vCPUs (AMD EPYC)."]}}